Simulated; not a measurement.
{"material": "amorphous SiO₂/largely crystalline HfO₂ with an oxide layer of 75% Ba and 25% Ag", "family": "dipole layers between amorphous silica and largely crystalline hafnia", "design": {"dopant": "Ba", "codopant": "Ag", "share": 25}, "added_cations_1e14_per_cm2": {"Ag": 1.81, "Ba": 5.44}, "method": "Learned potentials made this structure. NEP89 quenched the two films, and PET-MAD relaxed them, and then, with every mass set to 25 u, melted the middle of the stack at 5000 K, held it at 3200 K for 4.5 ps, cooled it to 1400 K in 9 ps and then to 100 K, and relaxed it. r²SCAN at 500 eV (PAW, Γ point, dipole correction) then relaxed it for up to 12 steps, towards 0.12 eV/Å. Atoms tagged 0 stayed where the potentials put them, and those tagged 2 moved as one body. The undoped stacks' and crystalline oxides' values were calculated beforehand in the DFT code, with the same PAW files. A threshold shift is the vacuum step of a blank, which is the same stack with a layer of HfO₂, less this stack's.", "check_against_measurements": "This method missed its check: for six elements, differences between mean shifts were 0.32 V off, where 0.25 was allowed and predicting no change gives 0.44. That supports a large change's direction, and not its size. The other quantities are unchecked. No measured shift was compared for Ag. No measured shift was compared for Ba.", "limits": "There is no silicon channel, gate metal or fixed charge, and the layer was put at the interface by hand. The potentials have no explicit long-range electrostatics. PET-MAD's energies favour large dipoles more than r²SCAN's do, so it probably exaggerates differences between layers. The slab's free faces can set its gap. The melt's height is fixed by an assumed volume for each oxide, which the added thickness mostly repeats.", "note": "This is one small glass. Its step scatters from glass to glass by 0.6 to 1.2 V, depending on the layer, so only the mean of many is a prediction. A state's shares are as the DFT code divides it among the atoms, and another division would give other shares.", "zero_of_the_shifts": "The blank only adds HfO₂ to HfO₂, which should shift nothing, yet its vacuum step lies 0.26 ± 0.05 V from that of the stack with no layer, for an unknown cause. So the zero of these shifts is unsure by about that much, and those from the blank were mostly more negative than the measured ones.", "threshold_shift_of_all_cells_V": {"mean": -1.365, "standard_error": 0.095, "cells": 126, "mean_from_the_stack_with_no_layer": -1.102}, "r2SCAN": {"vacuum_step_hafnia_less_silica_eV": -0.397, "slab_gap_eV": 3.745, "highest_filled_state_shares": {"Si": 0.0, "O": 0.8, "Hf": 0.03, "Ag": 0.15, "Ba": 0.02}, "lowest_empty_state_shares": {"Si": 0.11, "O": 0.54, "Hf": 0.0, "Ag": 0.3, "Ba": 0.04}, "threshold_shift_V": -0.851, "largest_force_left_eV_per_angstrom": 0.089, "dopants": {"Ag": {"effective_coordination_number": 2.35, "oxygen_bond_angstrom": 2.236, "share_of_its_oxygens_on_Si": 0.8, "share_of_its_oxygens_on_Hf": 0.2}, "Ba": {"effective_coordination_number": 5.64, "oxygen_bond_angstrom": 2.718, "share_of_its_oxygens_on_Si": 0.46, "share_of_its_oxygens_on_Hf": 0.58}}, "Si_O_Si_bridges": 44, "oxygens_on_one_Si": 8, "O_O_bonds": 0}, "structure_from_the_learned_potentials": {"cell_angstrom": [10.5, 10.5, 29.0], "elements": "Si O O O O O O Si O Si O O Si O Si Si O O O O O O O Si O Si Si Si O Si O O Si O Si O O O Si Si O O O O O O Si Si O O O O O O Si Si O O O O O Si Si O O O O Si O Si O Si Hf O O Hf O O Hf Hf Hf O O Hf O O Hf O O O O O O Hf Hf O O Hf O O O O O O O O Hf O O Hf O O Hf Hf O O Hf O O O O O O Hf O Hf O O O Hf O O O Hf Hf Hf Hf O O O O O Hf Hf Ag O Ba O Ba O Ba O Ba O O Ba O Ba Ag", "tags": "111010101010111010011001010101100011111010010110000111001101001101000001211112221112221121212212111211121112221221221211222121111212212121212222111111111111111", "positions_angstrom": [[6.258, 4.498, 11.544], [2.352, 8.583, 11.854], [0.436, 2.968, 14.29], [4.388, 4.452, 5.951], [10.431, 9.425, 11.283], [7.135, 4.186, 5.884], [4.19, 1.134, 12.075], [8.097, 5.47, 6.26], [6.444, 3.216, 12.485], [2.338, 1.19, 5.696], [6.565, 1.35, 9.654], [5.652, 2.505, 7.329], [5.52, 7.346, 9.526], [6.998, 6.642, 9.596], [9.804, 2.913, 13.117], [0.326, 8.301, 8.321], [8.342, 7.872, 11.718], [5.387, 7.601, 7.929], [7.51, 8.94, 6.862], [6.526, 8.384, 13.449], [2.873, 6.104, 12.329], [2.685, 3.723, 7.664], [7.8, 0.941, 7.453], [1.203, 3.578, 10.785], [9.202, 10.196, 5.307], [7.023, 3.116, 14.085], [0.176, 9.542, 5.638], [1.694, 7.243, 12.536], [9.549, 5.746, 5.559], [3.123, 1.524, 11.004], [0.339, 6.905, 11.62], [5.148, 8.707, 5.667], [6.307, 1.23, 8.1], [0.181, 9.492, 7.253], [1.496, 9.428, 10.776], [4.654, 4.469, 11.176], [9.604, 7.937, 9.36], [4.114, 6.618, 9.913], [7.32, 5.204, 8.962], [5.132, 10.328, 5.923], [8.551, 3.74, 13.834], [1.743, 5.409, 5.723], [5.978, 4.854, 8.165], [2.08, 4.87, 10.283], [0.517, 6.892, 7.53], [3.47, 1.978, 9.458], [3.439, 5.524, 10.896], [0.481, 6.482, 5.956], [0.49, 7.967, 5.171], [2.345, 2.781, 5.238], [3.814, 0.568, 5.378], [5.825, 8.295, 10.862], [1.557, 8.715, 9.308], [10.398, 3.755, 11.732], [2.765, 4.144, 6.093], [6.256, 7.944, 6.598], [7.345, 4.268, 10.301], [6.496, 5.975, 12.229], [8.501, 5.274, 7.835], [9.741, 3.671, 16.984], [6.557, 0.323, 5.261], [7.849, 10.387, 6.191], [6.767, 7.6, 12.093], [1.988, 0.413, 10.708], [1.267, 0.123, 5.066], [0.959, 2.716, 9.392], [5.297, 0.058, 7.549], [2.272, 2.344, 8.409], [1.971, 1.234, 7.279], [5.749, 4.013, 6.775], [7.004, 6.656, 5.98], [9.752, 7.963, 10.984], [10.043, 2.22, 23.499], [9.613, 0.836, 16.802], [7.211, 4.066, 20.229], [0.719, 5.577, 19.791], [1.982, 0.48, 20.336], [3.645, 3.968, 23.925], [2.202, 7.467, 22.404], [4.793, 5.717, 23.491], [3.22, 3.877, 18.167], [1.913, 0.889, 15.455], [4.688, 3.935, 19.991], [10.041, 5.719, 23.507], [6.043, 5.718, 21.907], [6.085, 0.467, 23.873], [0.833, 2.178, 19.867], [2.042, 3.977, 20.138], [8.893, 7.47, 23.934], [2.031, 9.031, 18.237], [8.896, 0.476, 23.933], [2.32, 3.741, 16.283], [8.894, 3.968, 23.929], [4.792, 9.214, 23.497], [0.848, 9.36, 19.757], [0.792, 9.212, 21.922], [7.319, 0.385, 20.287], [8.495, 4.086, 18.504], [4.403, 5.561, 18.061], [0.836, 3.97, 23.872], [9.619, 6.041, 18.681], [4.085, 8.038, 16.701], [7.518, 2.218, 18.388], [3.32, 9.216, 22.11], [4.849, 0.402, 19.578], [6.948, 1.54, 14.419], [3.227, 7.34, 18.254], [8.572, 2.22, 22.11], [0.836, 0.469, 23.872], [7.458, 7.469, 22.4], [10.03, 0.695, 19.705], [3.645, 7.467, 23.924], [10.044, 9.218, 23.509], [5.761, 5.643, 19.715], [8.571, 9.221, 22.123], [3.317, 5.718, 22.108], [8.527, 0.374, 18.462], [0.799, 2.218, 21.916], [1.82, 5.776, 18.118], [6.034, 4.069, 14.902], [0.791, 5.722, 21.92], [3.324, 2.216, 22.115], [6.086, 3.974, 23.872], [5.797, 2.242, 19.639], [3.645, 0.465, 23.928], [5.949, 9.284, 19.854], [4.668, 7.624, 19.665], [7.107, 5.655, 18.129], [1.709, 2.16, 18.103], [7.459, 0.47, 22.405], [1.633, 7.425, 20.257], [8.57, 5.72, 22.119], [6.085, 7.464, 23.868], [8.272, 7.515, 18.243], [7.456, 3.97, 22.4], [0.678, 2.276, 16.271], [4.792, 2.217, 23.504], [9.998, 3.77, 19.82], [6.046, 2.224, 21.921], [7.218, 7.464, 20.188], [0.835, 7.47, 23.882], [6.046, 9.213, 21.915], [2.207, 3.967, 22.399], [2.208, 0.466, 22.401], [1.652, 9.461, 14.75], [9.607, 8.916, 18.813], [3.537, 2.904, 14.146], [7.072, 9.357, 18.114], [6.498, 0.417, 11.978], [2.273, 2.756, 11.709], [8.63, 10.057, 14.728], [8.45, 7.512, 16.303], [5.958, 6.547, 15.611], [4.643, 2.518, 17.92], [1.31, 7.463, 14.069], [3.702, 0.194, 17.201], [9.286, 1.491, 12.578], [0.188, 5.817, 15.866], [8.752, 1.882, 10.287]]}, "structure_after_r2SCAN": {"cell_angstrom": [10.5, 10.5, 29.0], "elements": "Si O O O O O O Si O Si O O Si O Si Si O O O O O O O Si O Si Si Si O Si O O Si O Si O O O Si Si O O O O O O Si Si O O O O O O Si Si O O O O O Si Si O O O O Si O Si O Si Hf O O Hf O O Hf Hf Hf O O Hf O O Hf O O O O O O Hf Hf O O Hf O O O O O O O O Hf O O Hf O O Hf Hf O O Hf O O O O O O Hf O Hf O O O Hf O O O Hf Hf Hf Hf O O O O O Hf Hf Ag O Ba O Ba O Ba O Ba O O Ba O Ba Ag", "tags": "111010101010111010011001010101100011111010010110000111001101001101000001211112221112221121212212111211121112221221221211222121111212212121212222111111111111111", "positions_angstrom": [[6.314, 4.47, 11.526], [2.49, 8.56, 11.716], [0.646, 3.058, 14.117], [4.388, 4.452, 5.951], [10.501, 9.36, 11.319], [7.135, 4.186, 5.884], [4.208, 1.11, 12.017], [8.097, 5.47, 6.26], [6.516, 3.188, 12.459], [2.338, 1.19, 5.696], [6.576, 1.339, 9.654], [5.652, 2.505, 7.329], [5.565, 7.349, 9.518], [7.034, 6.64, 9.567], [9.96, 2.952, 13.017], [0.326, 8.301, 8.321], [8.432, 7.736, 11.707], [5.387, 7.601, 7.929], [7.51, 8.94, 6.862], [6.636, 8.395, 13.39], [2.965, 6.076, 12.297], [2.685, 3.723, 7.664], [7.8, 0.941, 7.453], [1.246, 3.616, 10.722], [9.202, 10.196, 5.307], [7.187, 3.066, 14.036], [0.176, 9.542, 5.638], [1.826, 7.258, 12.449], [9.549, 5.746, 5.559], [3.127, 1.517, 10.97], [0.463, 6.865, 11.568], [5.148, 8.707, 5.667], [6.307, 1.23, 8.1], [0.181, 9.492, 7.253], [1.541, 9.428, 10.741], [4.711, 4.423, 11.147], [9.622, 7.946, 9.365], [4.18, 6.604, 9.908], [7.328, 5.194, 8.954], [5.132, 10.328, 5.923], [8.682, 3.717, 13.736], [1.743, 5.409, 5.723], [5.978, 4.854, 8.165], [2.151, 4.884, 10.213], [0.517, 6.892, 7.53], [3.481, 1.95, 9.422], [3.509, 5.491, 10.858], [0.481, 6.482, 5.956], [0.49, 7.967, 5.171], [2.345, 2.781, 5.238], [3.814, 0.568, 5.378], [5.902, 8.294, 10.839], [1.572, 8.733, 9.267], [10.444, 3.851, 11.641], [2.765, 4.144, 6.093], [6.256, 7.944, 6.598], [7.391, 4.26, 10.282], [6.518, 5.956, 12.206], [8.501, 5.274, 7.835], [10.121, 3.68, 16.762], [6.557, 0.323, 5.261], [7.849, 10.387, 6.191], [6.842, 7.571, 12.059], [1.964, 0.432, 10.698], [1.267, 0.123, 5.066], [0.961, 2.734, 9.355], [5.297, 0.058, 7.549], [2.272, 2.344, 8.409], [1.971, 1.234, 7.279], [5.749, 4.013, 6.775], [7.004, 6.656, 5.98], [9.833, 7.901, 10.983], [10.485, 2.279, 23.197], [10.014, 0.854, 16.497], [7.629, 4.122, 19.945], [1.146, 5.639, 19.503], [2.411, 0.55, 20.038], [4.087, 4.028, 23.623], [2.645, 7.527, 22.102], [5.236, 5.776, 23.189], [3.624, 3.942, 17.886], [2.33, 1.015, 15.15], [5.117, 3.996, 19.705], [10.483, 5.778, 23.205], [6.485, 5.777, 21.604], [6.527, 0.526, 23.571], [1.262, 2.239, 19.578], [2.478, 4.038, 19.828], [9.336, 7.53, 23.632], [2.463, 9.132, 17.944], [9.339, 0.535, 23.631], [2.652, 3.849, 16.031], [9.336, 4.027, 23.627], [5.234, 9.274, 23.195], [1.279, 9.439, 19.459], [1.235, 9.272, 21.62], [7.758, 0.427, 19.987], [8.907, 4.148, 18.265], [4.807, 5.633, 17.791], [1.278, 4.03, 23.57], [10.043, 6.098, 18.394], [4.486, 8.102, 16.438], [7.935, 2.273, 18.11], [3.763, 9.275, 21.808], [5.286, 0.451, 19.254], [7.135, 1.486, 14.331], [3.627, 7.42, 17.996], [9.014, 2.28, 21.808], [1.279, 0.528, 23.57], [7.9, 7.529, 22.098], [10.463, 0.766, 19.382], [4.087, 7.526, 23.622], [10.486, 9.278, 23.207], [6.175, 5.705, 19.434], [9.013, 9.281, 21.82], [3.759, 5.777, 21.806], [8.936, 0.427, 18.182], [1.242, 2.278, 21.614], [2.234, 5.851, 17.837], [6.221, 4.019, 14.867], [1.233, 5.781, 21.618], [3.766, 2.276, 21.813], [6.528, 4.033, 23.57], [6.211, 2.299, 19.337], [4.088, 0.525, 23.626], [6.379, 9.342, 19.559], [5.105, 7.691, 19.378], [7.525, 5.714, 17.852], [2.128, 2.205, 17.81], [7.901, 0.53, 22.103], [2.087, 7.493, 19.945], [9.012, 5.78, 21.817], [6.527, 7.523, 23.566], [8.699, 7.58, 17.963], [7.898, 4.03, 22.098], [1.027, 2.294, 16.034], [5.234, 2.277, 23.202], [10.432, 3.841, 19.554], [6.488, 2.283, 21.619], [7.66, 7.53, 19.889], [1.277, 7.529, 23.58], [6.488, 9.273, 21.613], [2.649, 4.026, 22.097], [2.65, 0.526, 22.099], [1.942, 9.578, 14.542], [10.038, 8.978, 18.511], [3.792, 3.028, 13.942], [7.5, 9.409, 17.802], [6.494, 0.36, 11.995], [2.308, 2.782, 11.636], [8.939, 9.96, 14.555], [8.859, 7.557, 16.02], [6.289, 6.521, 15.468], [5.043, 2.583, 17.636], [1.469, 7.579, 13.961], [4.169, 0.258, 16.835], [9.502, 1.509, 12.475], [0.568, 5.824, 15.685], [8.734, 1.853, 10.352]]}, "run_times": ["melt and quench of 2 cells with the learned potential PET-MAD, 64 runs (159 atoms): 2,078 to 5,082 s each on 4 vCPUs (AMD EPYC, Intel Xeon).", "r²SCAN relaxation, 126 runs (159 atoms): 127 to 819 s each on 16 vCPUs (AMD EPYC, Intel Xeon).", "HSE06 single point, 4 runs (159 atoms): 568 to 1,014 s each on 16 vCPUs (AMD EPYC, Intel Xeon)."]}